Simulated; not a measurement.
{"material": "amorphous InGaZnO₄", "defect": "Ru in place of In", "method": "These results are calculated by density functional theory, in the hybrid HSE06 unless a key names another functional. The film is modelled by 6 periodic cells, with no surface, which were chosen from 8 for a low energy and a wide gap. First the learned potential PET-MAD-S 1.6 quenched them from the melt at about 60 K/ps, with springs to keep hot anions from pairing. r²SCAN then aged each by keeping whichever of over 100 local disturbances lowered it, and r²SCAN+rVV10 relaxed it to zero stress. Plain r²SCAN then relaxed its atoms once more. Each site is a random In atom of a cell. The film only relaxes about the defect, and isn't melted or annealed with it, so an impurity that was there during growth may be bonded otherwise. Our plane-wave PAW DFT code relaxed each charge at fixed volume and spin, first in r²SCAN (500 eV) from distorted starts and from the neighbouring charges' structures, and then in HSE06 (450 eV) from the best of those, at the k-point (¼, ¼, ¼), with Γ too for the band edges. Spin–orbit coupling and zero-point motion are left out. Charged cells have Kumagai and Oba's correction, and vertical levels that of Gake et al., both in our own code, with the film's dielectric constants from perturbation theory in r²SCAN, at Γ in one to three of its cells.", "known_error": "In our tests, mostly on vacancies, H and main-group guests in oxides and nitrides, a site's thermodynamic level in HSE06 moved by 0.05 eV in VASP at the same structures (root mean square), by 0.2 in a cell four times as large, and by 0.2 with 60% more starts, which moved a mean of six sites by 0.1. Most hardly moved, and a few by 1 eV or more. Those starts moved HSE06's vertical levels by 0.4 eV, and formation energies in both HSE06 and r²SCAN by 0.2, apart from two sites in Si₃N₄. Where we compared them, HSE06's gaps of such cells lay from about 1.5 eV under measured ones (SiO₂ and AlN) to about 1 over (Nb₂O₅), so whether a level near an edge is in a real film's gap isn't settled.", "check_against_measurements": "In HSE06, eleven vertical levels in amorphous oxides were 0.9 eV from measured absorption, photoemission and detrapping energies (root mean square), which misses our bar of 0.6, though an absorption also has the attraction that these leave out. The error in a change was 1.2 eV, against 2.1 for predicting none. HSE06's thermodynamic levels in two silicate glasses failed against redox potentials in melts: under 80% of pairs were in order, and changes were worse than predicting none. A melt compensates each charge and these cells don't, and the errors follow the defect's charge, by about 1 eV for each unit.", "definitions": "A level is the Fermi level at which two relaxed charges are equal in energy, whatever barrier lies between them. A vertical level keeps the atoms of its first charge, and has no attraction between electron and hole. Each method's edges are its own highest filled and lowest empty levels of the same cell with nothing added. They can be tail states, and they and the film's own traps can lie on the miscoordinated atoms that a fast quench leaves. U is the level at which a charge gains an electron less that at which it loses one. It is given only at sites where every carrier is on or beside the defect, and the spin on the Ru changes in both steps with no bond between anions made or broken, so its mean needn't be the difference of the mean levels. A carrier counts as spread if under about half of it lies in a sphere of 15 atoms' volume. So small a cell can't hold a shallow, hydrogen-like state. A state with no unpaired electron is spin-restricted. Each method has its own state of each charge, which is the lowest that it found, except that one with a spread carrier has to be 0.7 eV lower to count, and one with a carrier trapped elsewhere 0.5 eV. Charges that weren't tried can be lower, as the film itself can trap further carriers. A bond is any contact within 0.45 Å of the covalent radii's sum that no third atom bridges at over 80°. Formation energies have the Fermi level at the method's own valence edge, and exchange atoms with hcp Ru and tetragonal In. They leave out what the glass itself gained, where undoing the defect shows a gain. If the Ru held all the change, its formal valence would be the charge plus 3. An atom's spin or share is that in its Voronoi cell.", "charges_tried": ["+3", "+2", "+1", "0", "−1"], "site": "5 of 6", "place_angstrom": [0.23, 4.5, 3.02], "bonds_of_the_In_that_was_there_in_r2scan": "O at 2.08, O at 2.12, O at 2.15, O at 2.18, O at 2.21 Å", "the_host_cells_atoms_by_number_of_bonds_in_r2scan": {"Ga": {"4": 8, "5": 6, "6": 1}, "In": {"5": 9, "6": 6}, "O": {"3": 26, "4": 33, "5": 1}, "Zn": {"4": 9, "5": 6}}, "structure_before_relaxing_made_from_the_r2scan_host": {"lattice_angstrom": [[10.6, -0.059, 0.395], [-0.066, 11.175, 0.141], [0.393, 0.138, 10.858]], "positions_angstrom": {"Ga1": [1.38, 1.58, 4.5], "Ga2": [7.53, 7.0, 7.79], "Ga3": [9.62, 3.79, 11.62], "Ga4": [6.83, 8.03, 1.94], "Ga5": [9.24, 5.79, 5.77], "Ga6": [1.79, 3.6, 10.09], "Ga7": [7.7, 9.01, 9.91], "Ga8": [8.9, 9.95, 2.84], "Ga9": [10.63, 9.94, 10.48], "Ga10": [6.16, 10.02, 4.34], "Ga11": [10.18, 0.3, 7.82], "Ga12": [4.55, 5.73, 8.02], "Ga13": [0.6, 0.94, 1.08], "Ga14": [3.79, 7.86, 2.95], "Ga15": [2.96, 10.73, 3.1], "In16": [4.74, 8.88, 8.29], "In17": [4.04, 1.18, 6.01], "In18": [5.61, 6.95, 5.17], "In19": [6.97, 5.19, 2.85], "In20": [2.23, 6.42, 6.03], "In21": [8.05, 1.34, 9.71], "In22": [6.56, 4.03, 5.97], "In23": [4.73, 2.64, 8.94], "In24": [10.04, 5.07, 8.82], "In25": [2.7, 0.05, 8.93], "In26": [8.59, 1.82, 3.44], "In27": [10.65, 8.45, 7.77], "In28": [0.81, 7.82, 3.64], "In29": [9.82, 7.12, 0.9], "O30": [0.6, 2.84, 11.37], "O31": [8.21, 6.08, 9.19], "O32": [2.21, 4.14, 2.46], "O33": [0.51, 6.43, 2.05], "O34": [2.48, 11.25, 4.87], "O35": [0.88, 3.6, 8.49], "O36": [1.32, 8.24, 10.39], "O37": [10.33, 5.34, 10.89], "O38": [8.12, 6.76, 2.06], "O39": [5.58, 7.15, 3.04], "O40": [2.74, 2.77, 5.14], "O41": [0.54, 1.57, 6.31], "O42": [2.83, 6.67, 3.99], "O43": [5.39, 4.55, 9.18], "O44": [3.86, 10.44, 7.25], "O45": [8.47, 1.33, 7.61], "O46": [1.84, 1.09, 2.49], "O47": [6.68, 8.7, 5.5], "O48": [3.15, 2.37, 10.46], "O49": [8.86, 3.96, 2.55], "O50": [7.97, 11.05, 4.67], "O51": [1.2, -0.35, -0.07], "O52": [6.78, 8.56, 8.34], "O53": [3.13, 1.77, 7.86], "O54": [9.65, 8.81, 4.06], "O55": [5.58, 0.54, 4.77], "O56": [8.51, 3.34, 10.25], "O57": [6.19, 5.92, 7.02], "O58": [2.16, 9.14, 2.52], "O59": [5.65, 2.38, 6.96], "O60": [4.06, 10.01, 10.06], "O61": [4.07, 7.58, 6.56], "O62": [4.29, 9.35, 4.07], "O63": [10.51, 2.56, 4.36], "O64": [3.48, 7.29, 1.2], "O65": [7.12, 10.67, 10.28], "O66": [7.86, 2.65, 5.19], "O67": [10.95, 5.73, 5.14], "O68": [5.98, 4.92, 0.96], "O69": [9.68, 0.44, 2.34], "O70": [9.35, 9.18, 1.2], "O71": [4.34, 11.2, 1.99], "O72": [1.4, 8.38, 5.66], "O73": [4.21, 7.08, 9.25], "O74": [0.95, 6.62, 7.83], "O75": [9.0, 7.33, 6.73], "O76": [7.11, 1.85, 1.99], "O77": [5.32, 4.84, 4.45], "O78": [6.61, 8.07, 11.09], "O79": [1.01, 10.21, 8.31], "O80": [9.51, 10.02, 7.08], "O81": [9.87, 11.61, 9.85], "O82": [7.02, 9.69, 2.68], "O83": [9.47, 8.56, 9.65], "O84": [2.6, 5.19, 10.42], "O85": [4.55, 2.83, 2.53], "O86": [6.02, 1.85, 10.33], "O87": [9.13, 4.42, 7.02], "O88": [7.72, 5.6, 4.8], "O89": [3.25, 4.88, 7.04], "Zn90": [2.38, 8.95, 0.52], "Zn91": [7.26, 0.97, 6.08], "Zn92": [7.14, 4.77, 10.0], "Zn93": [3.66, 4.05, 3.83], "Zn94": [3.07, 9.4, 5.75], "Zn95": [8.57, 9.28, 5.63], "Zn96": [1.99, 3.18, 6.99], "Zn97": [5.28, 6.62, 10.97], "Zn98": [5.12, -0.26, 0.12], "Zn99": [5.55, 1.21, 2.92], "Zn100": [2.28, 5.76, 1.36], "Zn101": [5.82, 2.95, 1.01], "Zn102": [2.97, 2.49, 1.53], "Zn103": [9.54, 2.65, 6.36], "Zn104": [2.14, 6.77, 9.43], "Ru105": [0.23, 4.5, 3.02]}}, "gap_in_hse06_ev": 2.5, "gap_in_r2scan_ev": 1.34, "levels": [{"charges": "+3/+2", "above_valence_edge_in_hse06_ev": -0.12, "below_conduction_edge_in_hse06_ev": 2.62, "above_valence_edge_in_r2scan_ev": -0.52, "notes_on_hse06": ["Here it lies below the valence edge, so charge +3 is at best metastable."]}, {"charges": "+2/+1", "above_valence_edge_in_hse06_ev": 1.03, "below_conduction_edge_in_hse06_ev": 1.48, "above_valence_edge_in_r2scan_ev": 0.5}, {"charges": "+1/0", "above_valence_edge_in_hse06_ev": 2.32, "below_conduction_edge_in_hse06_ev": 0.19, "above_valence_edge_in_r2scan_ev": 1.63}, {"charges": "0/−1", "above_valence_edge_in_hse06_ev": 2.98, "below_conduction_edge_in_hse06_ev": -0.48, "above_valence_edge_in_r2scan_ev": 2.16, "notes_on_hse06": ["Here it lies above the conduction edge, so charge −1 is at best metastable."]}], "vertical_levels": [{"from_charge": "+3", "to_charge": "+2", "above_valence_edge_in_hse06_ev": 0.93, "below_conduction_edge_in_hse06_ev": 1.57}, {"from_charge": "+2", "to_charge": "+1", "above_valence_edge_in_hse06_ev": 1.91, "below_conduction_edge_in_hse06_ev": 0.6}, {"from_charge": "+1", "to_charge": "+2", "above_valence_edge_in_hse06_ev": 0.2, "below_conduction_edge_in_hse06_ev": 2.31}, {"from_charge": "0", "to_charge": "+1", "above_valence_edge_in_hse06_ev": 1.43, "below_conduction_edge_in_hse06_ev": 1.08}, {"from_charge": "−1", "to_charge": "0", "above_valence_edge_in_hse06_ev": 1.94, "below_conduction_edge_in_hse06_ev": 0.57}], "u_by_charge_in_hse06_ev": {"+2": 1.14, "+1": 1.29, "0": 0.66}, "states_in_hse06": [{"charge": "+3", "unpaired_electrons": 2, "carriers": "on or beside the defect", "formation_energy_in_r2scan_ev": 1.6, "correction_included_in_hse06_ev": 1.29, "bonds_of_the_added_Ru": "O at 1.72, O at 1.79, O at 1.79, O at 1.91, O at 2.03 Å", "atoms_with_most_spin": [{"atom": "Ru105", "spin": 1.23}, {"atom": "O63", "spin": 0.21, "from_the_added_atom_angstrom": 1.9, "bonds": "Ru at 1.91, Ga at 1.97, In at 2.34 Å"}, {"atom": "O32", "spin": 0.17, "from_the_added_atom_angstrom": 1.7, "bonds": "Ru at 1.72, Zn at 2.14, Zn at 2.24 Å"}, {"atom": "O49", "spin": 0.12, "from_the_added_atom_angstrom": 1.8, "bonds": "Ru at 1.79, Ga at 1.92 Å"}], "other_minima": [{"uncorrected_energy_over_this_in_hse06_ev": -0.17, "unpaired_electrons": 4, "carriers": "some trapped elsewhere in the film"}, {"uncorrected_energy_over_this_in_hse06_ev": 0.07, "unpaired_electrons": 0}], "unpaired_electrons_tried_in_either_method": [0, 2, 4], "starts": {"HSE06": 4, "r²SCAN": 19}, "largest_force_ev_per_angstrom": 0.029, "relaxed_positions_of_atoms_that_moved_over_0.15_angstrom": {"Ga3": [9.79, 3.78, 11.53], "Ga5": [9.06, 5.75, 5.75], "Ga6": [1.88, 3.49, 10.01], "Ga13": [0.45, 0.89, 1.09], "In18": [5.76, 7.01, 5.19], "In19": [6.76, 5.08, 2.81], "In20": [2.43, 6.54, 6.07], "In23": [4.83, 2.49, 8.86], "In24": [10.2, 5.21, 8.77], "In26": [8.49, 1.86, 3.59], "O32": [1.79, 4.19, 2.54], "O33": [0.41, 6.34, 2.15], "O36": [1.31, 8.1, 10.49], "O42": [2.68, 6.62, 3.96], "O43": [5.51, 4.39, 9.08], "O46": [1.68, 1.01, 2.52], "O48": [3.15, 2.15, 10.28], "O49": [9.3, 4.1, 2.54], "O50": [7.85, 11.21, 4.76], "O55": [5.42, 0.62, 4.57], "O56": [8.39, 3.25, 10.55], "O59": [5.7, 2.25, 6.89], "O61": [4.15, 7.7, 6.47], "O63": [10.56, 2.74, 4.23], "O66": [7.98, 2.77, 5.35], "O67": [10.74, 5.49, 4.94], "O68": [5.9, 5.02, 0.85], "O69": [9.41, 0.56, 2.24], "O71": [4.22, 11.43, 1.97], "O76": [6.92, 2.83, 2.56], "O85": [4.2, 3.04, 2.27], "O87": [9.27, 4.51, 7.07], "Zn91": [7.29, 1.05, 6.22], "Zn99": [5.36, 1.64, 3.0], "Zn100": [2.13, 5.85, 1.23], "Zn101": [5.66, 3.09, 0.88], "Zn102": [3.09, 1.84, 1.3], "Zn103": [9.54, 2.71, 6.6]}}, {"charge": "+2", "unpaired_electrons": 3, "carriers": "on or beside the defect", "lowest_of_the_charges_tried_at_fermi_levels": "below 1.03 eV", "formation_energy_in_r2scan_ev": 1.08, "correction_included_in_hse06_ev": 0.52, "bonds_of_the_added_Ru": "O at 1.83, O at 1.95, O at 1.95, O at 1.99, O at 2.01, O at 2.07 Å", "atoms_with_most_spin": [{"atom": "Ru105", "spin": 2.01}, {"atom": "O32", "spin": 0.4, "from_the_added_atom_angstrom": 1.8, "bonds": "Ru at 1.83, Zn at 1.96 Å"}, {"atom": "O88", "spin": 0.13, "from_the_added_atom_angstrom": 2.0, "bonds": "Ga at 1.80, Ru at 2.01, In at 2.26 Å"}, {"atom": "O67", "spin": 0.11, "from_the_added_atom_angstrom": 2.0, "bonds": "Ga at 1.88, Ru at 1.99, In at 2.21 Å"}], "other_minima": [{"uncorrected_energy_over_this_in_hse06_ev": 0.09, "unpaired_electrons": 1}, {"uncorrected_energy_over_this_in_hse06_ev": 0.21, "unpaired_electrons": 1}, {"uncorrected_energy_over_this_in_hse06_ev": 0.44, "unpaired_electrons": 3}], "unpaired_electrons_tried_in_either_method": [1, 3], "starts": {"HSE06": 5, "r²SCAN": 28}, "largest_force_ev_per_angstrom": 0.017, "relaxed_positions_of_atoms_that_moved_over_0.15_angstrom": {"Ga3": [9.87, 3.73, 11.48], "Ga5": [9.43, 5.74, 5.91], "Ga6": [1.96, 3.48, 9.96], "Ga8": [8.75, 10.05, 2.69], "Ga13": [0.45, 0.88, 1.07], "Ga14": [3.74, 7.72, 2.95], "In18": [5.46, 6.98, 5.12], "In19": [7.1, 4.94, 2.81], "In22": [6.53, 3.95, 6.25], "In23": [4.84, 2.49, 8.88], "In26": [8.52, 1.93, 3.54], "In28": [0.62, 8.07, 3.61], "O30": [0.73, 2.67, 11.12], "O32": [1.62, 4.22, 2.64], "O33": [0.34, 6.43, 2.31], "O35": [0.99, 3.69, 8.42], "O36": [1.29, 8.1, 10.46], "O42": [3.31, 6.32, 4.16], "O43": [5.7, 4.35, 8.7], "O46": [1.64, 1.02, 2.53], "O48": [3.26, 2.19, 10.34], "O49": [9.24, 3.84, 2.4], "O50": [7.81, 11.19, 4.67], "O54": [9.52, 9.05, 4.01], "O55": [5.36, 0.55, 4.59], "O57": [6.31, 6.03, 6.87], "O59": [5.69, 2.11, 6.93], "O63": [10.46, 2.78, 4.42], "O64": [3.33, 7.14, 1.25], "O66": [7.88, 2.72, 5.34], "O67": [11.19, 5.49, 5.3], "O68": [5.98, 4.99, 0.81], "O69": [9.38, 0.6, 2.18], "O71": [4.17, 11.47, 2.0], "O72": [1.41, 8.28, 5.53], "O76": [6.87, 2.72, 2.5], "O77": [5.72, 4.82, 4.5], "O80": [9.63, 10.03, 6.95], "O84": [2.7, 5.07, 10.45], "O85": [4.18, 3.13, 2.38], "O88": [8.77, 5.24, 4.31], "O89": [3.4, 4.86, 6.98], "Zn93": [3.68, 4.3, 3.89], "Zn95": [8.46, 9.4, 5.62], "Zn99": [5.31, 1.69, 3.1], "Zn100": [2.06, 5.65, 1.36], "Zn101": [5.6, 3.11, 0.95], "Zn102": [3.02, 1.97, 1.42], "Ru105": [-0.05, 4.63, 3.25]}}, {"charge": "+1", "unpaired_electrons": 2, "carriers": "on or beside the defect", "lowest_of_the_charges_tried_at_fermi_levels": "above 1.03 eV and below 2.32 eV", "formation_energy_in_r2scan_ev": 1.58, "correction_included_in_hse06_ev": 0.13, "bonds_of_the_added_Ru": "O at 1.85, O at 2.00, O at 2.02, O at 2.08, O at 2.08, O at 2.10 Å", "atoms_with_most_spin": [{"atom": "Ru105", "spin": 1.46}, {"atom": "O32", "spin": 0.28, "from_the_added_atom_angstrom": 1.9, "bonds": "Ru at 1.85, Zn at 1.96, Zn at 2.14 Å"}, {"atom": "O88", "spin": 0.12, "from_the_added_atom_angstrom": 2.0, "bonds": "Ga at 1.80, Ru at 2.02, In at 2.23 Å"}], "other_minima": [{"uncorrected_energy_over_this_in_hse06_ev": 0.27, "unpaired_electrons": 0}, {"uncorrected_energy_over_this_in_hse06_ev": 0.35, "unpaired_electrons": 2}, {"uncorrected_energy_over_this_in_hse06_ev": 0.6, "unpaired_electrons": 4}], "unpaired_electrons_tried_in_either_method": [0, 2, 4], "starts": {"HSE06": 5, "r²SCAN": 22}, "largest_force_ev_per_angstrom": 0.012, "relaxed_positions_of_atoms_that_moved_over_0.15_angstrom": {"Ga3": [9.85, 3.72, 11.5], "Ga5": [9.46, 5.76, 5.87], "Ga6": [1.95, 3.47, 10.01], "Ga8": [8.77, 10.01, 2.74], "Ga13": [0.45, 0.86, 1.08], "In18": [5.45, 6.96, 5.11], "In19": [7.15, 4.89, 2.8], "In22": [6.49, 3.94, 6.13], "In23": [4.83, 2.52, 8.91], "In28": [0.63, 7.94, 3.71], "O30": [0.72, 2.67, 11.14], "O32": [1.68, 4.24, 2.71], "O33": [0.34, 6.45, 2.24], "O38": [8.03, 6.65, 2.02], "O42": [3.33, 6.35, 4.2], "O43": [5.6, 4.4, 8.88], "O46": [1.65, 0.98, 2.53], "O48": [3.25, 2.18, 10.37], "O49": [9.19, 3.77, 2.41], "O50": [7.84, 11.14, 4.66], "O54": [9.57, 9.0, 4.03], "O55": [5.43, 0.55, 4.68], "O57": [6.3, 5.96, 6.88], "O59": [5.67, 2.18, 6.96], "O63": [10.45, 2.7, 4.45], "O64": [3.32, 7.14, 1.26], "O67": [11.19, 5.8, 5.2], "O69": [9.39, 0.55, 2.17], "O71": [4.19, 11.44, 2.04], "O76": [6.86, 2.65, 2.51], "O77": [5.73, 4.85, 4.44], "O84": [2.68, 5.07, 10.47], "O85": [4.19, 3.08, 2.42], "O88": [8.77, 5.23, 4.3], "Zn93": [3.51, 4.29, 3.82], "Zn99": [5.32, 1.65, 3.15], "Zn100": [2.03, 5.64, 1.38], "Zn101": [5.6, 3.08, 0.98], "Zn102": [3.03, 1.94, 1.45], "Ru105": [-0.05, 4.66, 3.21]}}, {"charge": "0", "unpaired_electrons": 1, "carriers": "on or beside the defect", "lowest_of_the_charges_tried_at_fermi_levels": "above 2.32 eV", "formation_energy_in_r2scan_ev": 3.21, "bonds_of_the_added_Ru": "O at 2.01, O at 2.05, O at 2.06, O at 2.08, O at 2.09, O at 2.16 Å", "atoms_with_most_spin": [{"atom": "Ru105", "spin": 0.82}], "other_minima": [{"uncorrected_energy_over_this_in_hse06_ev": 0.04, "unpaired_electrons": 3}, {"uncorrected_energy_over_this_in_hse06_ev": 0.14, "unpaired_electrons": 1}, {"uncorrected_energy_over_this_in_hse06_ev": 1.01, "unpaired_electrons": 5}], "unpaired_electrons_tried_in_either_method": [1, 3, 5], "starts": {"HSE06": 4, "r²SCAN": 22}, "largest_force_ev_per_angstrom": 0.023, "relaxed_positions_of_atoms_that_moved_over_0.15_angstrom": {"Ga3": [9.85, 3.71, 11.46], "Ga5": [9.51, 5.74, 5.81], "Ga6": [1.97, 3.56, 9.98], "Ga8": [8.79, 10.04, 2.74], "In18": [5.46, 6.96, 5.07], "In19": [7.18, 4.83, 2.76], "In28": [0.68, 7.94, 3.7], "O30": [0.75, 2.69, 11.11], "O32": [1.85, 4.2, 2.6], "O33": [0.36, 6.46, 2.24], "O35": [1.0, 3.7, 8.43], "O38": [8.03, 6.61, 1.97], "O42": [3.36, 6.41, 4.2], "O43": [5.58, 4.48, 8.95], "O46": [1.7, 1.02, 2.49], "O48": [3.33, 2.44, 10.52], "O49": [9.15, 3.74, 2.36], "O50": [7.93, 11.11, 4.52], "O54": [9.6, 8.96, 3.99], "O57": [6.31, 5.95, 6.85], "O64": [3.33, 7.19, 1.25], "O67": [11.26, 5.84, 5.21], "O69": [9.46, 0.54, 2.1], "O71": [4.38, 11.3, 2.12], "O76": [6.86, 2.56, 2.47], "O77": [5.74, 4.87, 4.4], "O80": [9.59, 10.02, 6.93], "O85": [4.26, 3.02, 2.54], "O88": [8.74, 5.21, 4.28], "Zn93": [3.55, 4.34, 3.82], "Zn99": [5.35, 1.52, 3.12], "Zn100": [2.03, 5.7, 1.39], "Zn101": [5.52, 3.02, 1.01], "Zn102": [2.63, 2.62, 1.64], "Ru105": [-0.06, 4.67, 3.2]}}, {"charge": "−1", "unpaired_electrons": 2, "carriers": "on or beside the defect", "formation_energy_in_r2scan_ev": 5.38, "correction_included_in_hse06_ev": 0.11, "bonds_of_the_added_Ru": "O at 2.06, O at 2.10, O at 2.18, O at 2.19, O at 2.39 Å", "atoms_with_most_spin": [{"atom": "Ru105", "spin": 1.71}], "other_minima": [{"uncorrected_energy_over_this_in_hse06_ev": 0.27, "unpaired_electrons": 2, "carriers": "some away from the defect"}, {"uncorrected_energy_over_this_in_hse06_ev": 0.32, "unpaired_electrons": 0}, {"uncorrected_energy_over_this_in_hse06_ev": 0.37, "unpaired_electrons": 4, "carriers": "some away from the defect"}, {"uncorrected_energy_over_this_in_hse06_ev": 0.38, "unpaired_electrons": 0}, {"uncorrected_energy_over_this_in_hse06_ev": 0.94, "unpaired_electrons": 4, "carriers": "some away from the defect"}], "unpaired_electrons_tried_in_either_method": [0, 2, 4], "starts": {"HSE06": 6, "r²SCAN": 18}, "largest_force_ev_per_angstrom": 0.034, "relaxed_positions_of_atoms_that_moved_over_0.15_angstrom": {"Ga5": [9.39, 5.75, 5.71], "In18": [5.37, 6.93, 5.13], "O32": [2.18, 4.19, 2.6], "O42": [3.27, 6.6, 4.22], "O61": [4.02, 7.66, 6.68], "O67": [11.12, 5.92, 5.17], "O87": [9.33, 4.42, 6.99], "O88": [7.85, 5.49, 4.81]}}]}